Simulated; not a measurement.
{"formula": "Y5Au2", "space_group": "C2/c", "property": "electric field gradients and quadrupole couplings", "method": {"name": "r²SCAN", "program": "dft", "known_error": "These runs use's own PAW data, which differ from the ground state's."}, "notes": ["The gradients are for atoms at rest. Vzz is the tensor's principal value of largest size. A coupling is the size of eQVzz/h, for the isotope's tabulated quadrupole moment Q (Stone, IAEA, INDC(NDS)-0833, 2021). A site's number counts its element's sites in the structure's order.", "Spin–orbit coupling is left out, which can move the gradients at and beside Au. In our tests it moved some heavy elements' by next to nothing, and Bi's in Bi₂Se₃ by over half."], "caution": "Some of these results are doubtful; see the notes after them.", "structure": {"cell": {"a": 16.719, "b": 6.768, "c": 7.047, "beta": 95.99}, "sites": [["Y", "4e", 0, 0.053, 0.25], ["Y", "8f", 0.094, 0.3805, 0.9417], ["Y", "8f", 0.2217, 0.0557, 0.3034], ["Au", "8f", 0.1108, 0.2133, 0.5593]], "relaxed_in": "r²SCAN", "starting_structure": "a calculated one from the Alexandria database"}, "values": {"sites": {"Y1": {"Vzz_1e21_V_per_m2": -2.0, "asymmetry": 0.37}, "Y2": {"Vzz_1e21_V_per_m2": -4.48, "asymmetry": 0.46}, "Y3": {"Vzz_1e21_V_per_m2": -5.45, "asymmetry": 0.76}, "Au": {"Vzz_1e21_V_per_m2": 19.2, "asymmetry": 0.81, "Vzz_axis": "at 60° to its shortest bond (to Y)", "isotope": "197Au", "quadrupole_coupling_size_MHz": 254, "highest_NQR_line_MHz": 140}}}, "ground_state": {"method": "r²SCAN", "program": "dft", "energy_above_hull_meV_per_atom": 29, "magnetic_order": "none"}, "notes_on_the_results": {"notes": ["By Löwdin's projections in the DFT code, Au's d orbitals hold 9.50 electrons, and dxy + dx²−y² − (dxz + dyz)/2 − dz² is 0.00, with z along the axis of Vzz. These counts move charge from anions to cations, so they compare only between sites with like neighbours, and to about 0.03 electron. A positive imbalance makes Vzz more positive, but uneven p orbitals, which aren't counted, often outweigh it.", "The gradient at Au is less sure than the known error says. Those of linear gold(I) were 11 to 38% too small, and those of square-planar gold(III) up to 1.9 mm/s off, most of all where the measured one is near zero.", "At Y1, Y2 and Y3, a coarser mesh of k-points may change the gradient by up to a quarter, or by 0.04 × 10²¹ V/m² where it is small.", "Where the asymmetry is near 1, Vzz's sign and axis say little."]}, "run_times": {"this_property": ["r²SCAN single point with electric field gradients (14 atoms, 480 k-points): 82 s on 16 vCPUs (Intel Xeon).", "r²SCAN single point with electric field gradients on a coarser k-mesh as a check (14 atoms, 240 k-points): 69 s on 4 vCPUs (Intel Xeon).", "r²SCAN single point (14 atoms, 240 k-points): 27 s on 16 vCPUs (AMD EPYC).", "Together these used 34 vCPU-minutes."]}}